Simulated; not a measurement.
{"series": "Guests making the same hops into vacancies of amorphous Ru₇₀Ta₃₀, in which only the guest changes", "guest": "Rh", "host": "amorphous Ru₇₀Ta₃₀", "what": "One Rh atom on a site of Ru, hopping into a vacancy of that site's element beside it. A real glass needn't diffuse by vacancies, which can close up, above all when it's warm.", "method": "Plane-wave PAW DFT in our DFT code, in neutral cells at the host's own lattice, with a Gaussian smearing of 0.1 eV and no vibrational terms. r²SCAN relaxed the atoms to about 0.025 eV/Å, and ran climbing-image elastic bands to 0.06, at the one k-point (¼, ¼, ¼) and without the program's default test that a top has only one unstable direction. Its energies are single points with a search for lower electronic states, on a shifted 2×2×2 mesh, with a smooth cutoff centred on 510 eV, and are extrapolated to no smearing. PBEsol and RPBE have the same structures, scaled to the host's volume in that functional, with no relaxation or search of their own, so a very low barrier can come out negative. They start from r²SCAN's state, or for a foreign guest from V to Ni afresh, with a moment on it.", "search": "The learned potential PET-MAD-S 1.6 tried 24 random vacancies, each with up to three of its nearest like atoms. 16 stayed open at both ends of a hop with a barrier, and each took its easiest such hop. r²SCAN ran 12 of them for the host's own atom, and these are among those that it confirmed. So they aren't a fair sample of all its sites, and probably favour that atom over a guest. A guest starts from that atom's band. The potential also relaxed three bowed paths for it, and r²SCAN ran the lowest that went another way, if that was about as low. Other neighbours' hops, and the vacancy's way back round the guest, weren't tried.", "definitions": "The substitution energy is that of exchanging a host atom for the guest, with both elements as reservoirs. It and the binding count from any lower state to which the host relaxed once its atom was put back (host_settled_by_eV). A vacancy's formation energy is against its own element too. The binding is positive where the guest makes the vacancy cheaper to form. The barrier is the path's top over its start. The activation over the host's own atom is the guest's barrier, less that atom's on the same hop and less the binding. An element's reference is its crystal, relaxed in each functional: face-centred cubic Rh; hexagonal close-packed Ru. A rate is (kT/h) exp(−barrier/kT), with that prefactor assumed, for a guest that is already at the start. It ignores the hop back, and so is no rate of diffusion. Neighbours lie within 0.45 Å of the sum of the two covalent radii. Charges and volumes are Bader's, and are null where the program warned of unstable basins at or beside the guest, and for Be, whose charges proved erratic. Moments are Hirshfeld's, and in a host that is otherwise no magnet a small one on the cell alone may be an artefact. atoms_near lists those within 3.6 Å of the guest, by their x, y and z from it in Å. band is at the one k-point, and gives each image's distance of the guest from its start in Å, and its energy in eV. Of the other bands, an unfinished one was usually stopped as too high, so its top is no saddle, and one to no well ends under 0.05 eV below its top. band's_warnings are the program's own codes. estimated_change_at_a_relaxed_volume_eV comes from the pressures and the bulk modulus, and isn't included in any value.", "lab_check": "This missed its check. In 14 cases in glasses of metals alone, changes between guests in the main method's mean activation over the host's own atom were set against those in measured activation energies of diffusion (Hahn et al., 1987; Dörner and Mehrer, 1991; Sharma et al., 1994; Faupel et al., 2003). They were off by a mean of 0.28 eV, or 99% of their measured size, and 3 of the 6 over 0.3 eV had the right sign. No barrier, binding, substitution energy or vacancy's energy was checked by itself.", "known_errors": "Sites differ, and one guest's barriers in one host scatter by a median 60% of their mean. A missed path leaves a barrier too high. Twice as many bowed paths from another seed moved 48 barriers by a mean of 0.000 eV (0.0% of their mean size). Going from the one k-point to the mesh moved 1309 barriers of voids and vacancies by a mean of 0.05 eV (5% of their mean size), and a 3×3×3 mesh then moved 16 voids' barriers by a mean of 0.02 eV (1% of their mean size). VASP's r²SCAN, on the same structures, differed from 23 barriers by a mean of 0.005 eV (0.5% of their mean size). The test of a top's order left 13 voids' barriers unchanged, 12 of them in metallic glasses. Three more, in trial cells of nitrides, gave no comparison, as the repeat found a lower start. No larger cell was tried.", "the_host": {"cells": "3 periodic cells with no surface, chosen from four or five for a low energy and no strong Bragg peak, though so small a cell can be partly ordered or demixed. Learned potentials quenched them from the melt (NEP89, under 1 GPa, at about 100 K/ps; PET-MAD-S 1.6 at about 60 K/ps). The learned PET-MAD-S 1.6 annealed each briefly and kept whichever of 460 or more local disturbances, swaps of unlike atoms among them, lowered it, and r²SCAN relaxed it to about zero stress. Such a glass can still settle further, and a deposited film can be more porous, less pure or crystalline.", "atoms_in_a_cell": {"Ru": 70, "Ta": 30}, "in_r²SCAN_without_spin": {"density_g_cm3": 13.65, "one_cell's_rough_bulk_modulus_GPa": 280, "states_at_the_Fermi_level_per_eV_and_atom": 0.82, "mean_Bader_charges_e": {"Ru": -0.55, "Ta": 1.28}}}, "over_the_hops": {"on_Ru_sites": {"substitution_energy_eV": {"count": 4, "mean": {"r²SCAN": -0.28, "PBEsol": -0.3, "RPBE": -0.27}, "r²SCAN's_range": [-0.13], "r²SCAN's_standard_error": 0.05, "methods'_agreement_beyond_0.05_eV": {"on_each_member's_sign": {"agree": 4, "disagree": 0}, "on_each_pair's_order": {"agree": 3, "disagree": 0, "too_close_to_tell": 3}}}, "binding_to_the_vacancy_eV": {"count": 4, "mean": {"r²SCAN": 0.05, "PBEsol": 0.06, "RPBE": 0.06}, "r²SCAN's_range": [-0.08, 0.12], "r²SCAN's_standard_error": 0.05, "methods'_agreement_beyond_0.05_eV": {"on_each_member's_sign": {"agree": 3, "disagree": 0, "too_close_to_tell": 1}, "on_each_pair's_order": {"agree": 4, "disagree": 0, "too_close_to_tell": 2}}}, "barrier_eV": {"count": 4, "mean": {"r²SCAN": 0.37, "PBEsol": 0.31, "RPBE": 0.3}, "r²SCAN's_range": [0.06, 0.63], "r²SCAN's_standard_error": 0.12, "methods'_agreement_beyond_0.05_eV": {"on_each_member's_sign": {"agree": 3, "disagree": 0, "too_close_to_tell": 1}, "on_each_pair's_order": {"agree": 6, "disagree": 0}}}, "activation_over_the_host's_own_atom_eV": {"count": 4, "mean": {"r²SCAN": -0.16, "PBEsol": -0.15, "RPBE": -0.16}, "r²SCAN's_range": [-0.32, -0.02], "r²SCAN's_standard_error": 0.07, "methods'_agreement_beyond_0.05_eV": {"on_each_member's_sign": {"agree": 3, "disagree": 0, "too_close_to_tell": 1}, "on_each_pair's_order": {"agree": 5, "disagree": 0, "too_close_to_tell": 1}}}}}, "hops": [{"hop": 1, "cell": 1, "between_sites_of": "Ru", "barrier_eV": {"r²SCAN": 0.06, "PBEsol": 0.1, "RPBE": 0.04}, "end_over_start_eV": {"r²SCAN": -1.04, "PBEsol": -1.07, "RPBE": -0.99}, "substitution_energy_eV": {"r²SCAN": -0.32, "RPBE": -0.3}, "binding_to_the_vacancy_eV": {"r²SCAN": 0.05, "PBEsol": 0.06, "RPBE": 0.07}, "activation_over_the_host's_own_atom_eV": {"r²SCAN": -0.09, "PBEsol": -0.08, "RPBE": -0.11}, "barrier_of_the_host's_own_atom_eV": {"r²SCAN": 0.1, "PBEsol": 0.12, "RPBE": 0.08}, "vacancy's_formation_energy_with_no_guest_eV": {"r²SCAN": 2.26, "PBEsol": 2.39, "RPBE": 2.13}, "log10_of_the_hop's_rate_per_s": {"100 °C": {"r²SCAN": 12.1, "PBEsol": 11.5, "RPBE": 12.4, "spread": 0.9}, "400 °C": {"r²SCAN": 12.7, "PBEsol": 12.4, "RPBE": 12.9, "spread": 0.5}}, "in_r²SCAN": {"with_no_vacancy": {"distance_from_the_site_Å": 0.0, "neighbours": {"Ru": {"count": 7, "shortest_Å": 2.51, "mean_Å": 2.69}, "Ta": {"count": 4, "shortest_Å": 2.58, "mean_Å": 2.78}}, "charge_e": -0.66, "volume_Å³": 15.6, "moment_μB": 0.0}, "at_the_start": {"neighbours": {"Ru": {"count": 6, "shortest_Å": 2.47, "mean_Å": 2.74}, "Ta": {"count": 5, "shortest_Å": 2.64, "mean_Å": 2.91}}, "charge_e": -0.7, "volume_Å³": 17.6, "moment_μB": 0.0, "atoms_near": "Ru 2.42 -0.27 0.41; Ru -1.75 1.51 1.02; Ta -0.62 -0.81 -2.43; Ru -2.58 0.00 -0.89; Ta 0.11 -2.77 -0.15; Ru -0.78 2.06 -1.71; Ta 1.23 2.54 -0.13; Ru 1.93 0.79 -1.94; Ta -2.09 -1.33 1.56; Ru 1.78 -1.81 -1.79; Ta 1.79 1.37 2.54; Ru -0.82 0.74 3.34"}, "at_the_top": {"neighbours": {"Ru": {"count": 7, "shortest_Å": 2.52, "mean_Å": 2.93}, "Ta": {"count": 4, "shortest_Å": 2.56, "mean_Å": 2.84}}, "charge_e": -0.61, "volume_Å³": 18.0, "moment_μB": 0.0, "atoms_near": "Ru 2.37 0.57 -0.64; Ta -2.33 -0.72 0.76; Ru -1.49 2.13 0.09; Ta -0.07 -2.39 -1.15; Ru -0.88 1.33 2.47; Ta 1.51 2.03 1.53; Ru 2.34 -1.87 0.06; Ru -0.33 -2.76 1.17; Ru -2.52 0.63 -1.68; Ta -0.54 -0.06 -3.14; Ru 1.74 -1.15 -2.57; Ru -0.38 -1.13 3.37; Ta 1.15 3.23 -1.06"}, "moving_most_across_the_top": "the guest", "at_the_end": {"neighbours": {"Ru": {"count": 8, "shortest_Å": 2.58, "mean_Å": 2.76}, "Ta": {"count": 4, "shortest_Å": 2.73, "mean_Å": 2.86}}, "charge_e": -0.67, "volume_Å³": 16.8, "moment_μB": 0.0}, "jump_Å": 2.25, "neighbours_left_behind": 6, "other_atoms_that_moved_over_1_Å": [], "band": [[0.0, 0.0], [0.3, 0.04], [0.6, 0.01], [1.1, 0.07], [1.6, -0.23], [2.0, -0.83], [2.2, -1.03]], "moved_with_spin": false, "rise_in_the_cell's_pressure_from_start_to_top_GPa": -0.1, "estimated_change_at_a_relaxed_volume_eV": {"barrier": 0.0}}}, {"hop": 2, "cell": 1, "between_sites_of": "Ru", "barrier_eV": {"r²SCAN": 0.63, "PBEsol": 0.55, "RPBE": 0.53}, "end_over_start_eV": {"r²SCAN": -0.11, "PBEsol": -0.23, "RPBE": -0.12}, "substitution_energy_eV": {"r²SCAN": -0.32, "PBEsol": -0.32, "RPBE": -0.31}, "binding_to_the_vacancy_eV": {"r²SCAN": 0.12, "PBEsol": 0.12, "RPBE": 0.12}, "activation_over_the_host's_own_atom_eV": {"r²SCAN": -0.22, "PBEsol": -0.16, "RPBE": -0.19}, "barrier_of_the_host's_own_atom_eV": {"r²SCAN": 0.73, "PBEsol": 0.59, "RPBE": 0.6}, "vacancy's_formation_energy_with_no_guest_eV": {"r²SCAN": 1.23, "PBEsol": 1.34, "RPBE": 1.17}, "log10_of_the_hop's_rate_per_s": {"100 °C": {"r²SCAN": 4.4, "PBEsol": 5.4, "RPBE": 5.7, "spread": 1.3}, "400 °C": {"r²SCAN": 8.4, "PBEsol": 9.0, "RPBE": 9.1, "spread": 0.7}}, "in_r²SCAN": {"with_no_vacancy": {"distance_from_the_site_Å": 0.1, "neighbours": {"Ru": {"count": 9, "shortest_Å": 2.61, "mean_Å": 2.83}, "Ta": {"count": 4, "shortest_Å": 2.6, "mean_Å": 2.88}}, "charge_e": -0.6, "volume_Å³": 15.9, "moment_μB": 0.0}, "at_the_start": {"neighbours": {"Ru": {"count": 8, "shortest_Å": 2.64, "mean_Å": 2.86}, "Ta": {"count": 4, "shortest_Å": 2.59, "mean_Å": 2.83}}, "charge_e": -0.61, "volume_Å³": 17.4, "moment_μB": 0.0, "atoms_near": "Ta -2.10 -0.90 -1.21; Ta 1.43 1.76 1.29; Ru 2.02 -1.53 0.74; Ru -1.18 1.95 1.46; Ru 1.73 -1.10 -1.86; Ru -2.27 -0.50 1.53; Ru 0.11 -2.75 -0.81; Ta -0.41 -2.25 1.79; Ru 0.09 0.00 3.00; Ru -0.82 0.57 -2.86; Ru 2.96 0.74 -0.47; Ta 1.43 1.64 -2.39"}, "at_the_top": {"neighbours": {"Ru": {"count": 7, "shortest_Å": 2.65, "mean_Å": 2.99}, "Ta": {"count": 5, "shortest_Å": 2.57, "mean_Å": 2.97}}, "charge_e": -0.57, "volume_Å³": 18.4, "moment_μB": 0.0, "atoms_near": "Ta 1.72 0.74 1.76; Ta -1.75 -1.65 -1.01; Ru -0.86 1.24 2.18; Ru -0.47 -0.14 -2.68; Ru -1.82 -1.29 1.83; Ru 1.93 -1.60 -1.62; Ta 1.74 1.05 -2.24; Ru -2.89 0.79 0.66; Ta -2.28 1.55 -1.58; Ru 2.45 -2.03 0.85; Ru 3.29 0.25 -0.32; Ru 0.47 -3.28 -0.48; Ta 0.23 -2.64 2.21"}, "moving_most_across_the_top": "the guest", "at_the_end": {"neighbours": {"Ru": {"count": 8, "shortest_Å": 2.63, "mean_Å": 2.85}, "Ta": {"count": 4, "shortest_Å": 2.57, "mean_Å": 2.76}}, "charge_e": -0.67, "volume_Å³": 17.0, "moment_μB": 0.0}, "jump_Å": 1.91, "neighbours_left_behind": 6, "other_atoms_that_moved_over_1_Å": [], "band": [[0.0, 0.0], [0.0, 0.07], [0.0, 0.2], [0.1, 0.33], [0.4, 0.47], [0.8, 0.67], [1.3, 0.47], [1.8, 0.19], [2.0, 0.05], [2.0, -0.07], [1.9, -0.12]], "moved_with_spin": false, "rise_in_the_cell's_pressure_from_start_to_top_GPa": -0.14, "estimated_change_at_a_relaxed_volume_eV": {"barrier": -0.01}}}, {"hop": 3, "cell": 2, "between_sites_of": "Ru", "barrier_eV": {"r²SCAN": 0.48, "PBEsol": 0.33, "RPBE": 0.37}, "end_over_start_eV": {"r²SCAN": -1.11, "PBEsol": -1.19, "RPBE": -1.09}, "substitution_energy_eV": {"r²SCAN": -0.13, "PBEsol": -0.17, "RPBE": -0.13}, "binding_to_the_vacancy_eV": {"r²SCAN": 0.11, "PBEsol": 0.09, "RPBE": 0.11}, "activation_over_the_host's_own_atom_eV": {"r²SCAN": -0.32, "PBEsol": -0.32, "RPBE": -0.31}, "barrier_of_the_host's_own_atom_eV": {"r²SCAN": 0.7, "PBEsol": 0.56, "RPBE": 0.57}, "vacancy's_formation_energy_with_no_guest_eV": {"r²SCAN": 2.41, "PBEsol": 2.62, "RPBE": 2.3}, "log10_of_the_hop's_rate_per_s": {"100 °C": {"r²SCAN": 6.3, "PBEsol": 8.4, "RPBE": 7.9, "spread": 2.1}, "400 °C": {"r²SCAN": 9.5, "PBEsol": 10.6, "RPBE": 10.4, "spread": 1.1}}, "in_r²SCAN": {"with_no_vacancy": {"distance_from_the_site_Å": 0.1, "neighbours": {"Ru": {"count": 8, "shortest_Å": 2.51, "mean_Å": 2.59}, "Ta": {"count": 4, "shortest_Å": 2.57, "mean_Å": 3.11}}, "charge_e": -0.49, "volume_Å³": 14.7, "moment_μB": 0.0}, "at_the_start": {"neighbours": {"Ru": {"count": 8, "shortest_Å": 2.52, "mean_Å": 2.71}, "Ta": {"count": 4, "shortest_Å": 2.61, "mean_Å": 3.08}}, "charge_e": -0.49, "volume_Å³": 16.2, "moment_μB": 0.0, "atoms_near": "Ru -1.00 -1.79 -1.47; Ru -1.57 -0.44 1.98; Ru 1.20 -0.58 -2.24; Ta 1.20 2.15 -0.87; Ru 1.19 -1.06 2.09; Ru 2.63 -0.08 -0.01; Ru -0.62 2.07 1.53; Ru 1.39 -2.41 -0.24; Ta -1.29 0.99 -2.49; Ta -0.93 -3.01 0.93; Ru -1.24 2.99 -0.76; Ta 2.19 1.51 2.22"}, "at_the_top": {"neighbours": {"Ru": {"count": 7, "shortest_Å": 2.57, "mean_Å": 2.7}, "Ta": {"count": 3, "shortest_Å": 2.53, "mean_Å": 2.88}}, "charge_e": -0.53, "volume_Å³": 16.6, "moment_μB": 0.0, "atoms_near": "Ta -0.33 0.46 -2.47; Ru -0.05 -2.31 -1.12; Ru 0.67 1.72 1.81; Ru -0.74 -0.90 2.32; Ru -0.25 2.54 -0.58; Ta 2.15 1.63 -0.53; Ru -1.99 1.70 1.09; Ru 2.00 -0.93 -1.81; Ru 1.73 -1.33 1.84; Ta -2.51 -1.59 -1.55; Ru -2.28 -2.51 0.74"}, "moving_most_across_the_top": "the guest", "at_the_end": {"neighbours": {"Ru": {"count": 8, "shortest_Å": 2.6, "mean_Å": 2.88}, "Ta": {"count": 4, "shortest_Å": 2.54, "mean_Å": 2.86}}, "charge_e": -0.67, "volume_Å³": 17.4, "moment_μB": 0.0}, "jump_Å": 2.27, "neighbours_left_behind": 6, "other_atoms_that_moved_over_1_Å": [], "band": [[0.0, 0.0], [0.1, 0.08], [0.2, 0.17], [0.5, 0.03], [0.7, 0.06], [0.9, 0.29], [1.1], [1.5, 0.02], [1.9, -0.64], [2.3, -1.0], [2.3, -1.09]], "moved_with_spin": false, "rise_in_the_cell's_pressure_from_start_to_top_GPa": -0.41, "estimated_change_at_a_relaxed_volume_eV": {"barrier": -0.01}}}, {"hop": 4, "cell": 3, "between_sites_of": "Ru", "barrier_eV": {"r²SCAN": 0.29, "PBEsol": 0.24, "RPBE": 0.24}, "end_over_start_eV": {"r²SCAN": -0.9, "PBEsol": -0.95, "RPBE": -0.84}, "substitution_energy_eV": {"PBEsol": -0.35, "RPBE": -0.32}, "binding_to_the_vacancy_eV": {"r²SCAN": -0.08, "PBEsol": -0.04, "RPBE": -0.05}, "activation_over_the_host's_own_atom_eV": {"r²SCAN": -0.02, "PBEsol": -0.04, "RPBE": -0.04}, "barrier_of_the_host's_own_atom_eV": {"r²SCAN": 0.39, "PBEsol": 0.33, "RPBE": 0.33}, "vacancy's_formation_energy_with_no_guest_eV": {"r²SCAN": 1.48, "PBEsol": 1.52, "RPBE": 1.36}, "log10_of_the_hop's_rate_per_s": {"100 °C": {"r²SCAN": 9.0, "PBEsol": 9.6, "RPBE": 9.6, "spread": 0.6}, "400 °C": {"r²SCAN": 11.0, "PBEsol": 11.3, "RPBE": 11.3, "spread": 0.3}}, "in_r²SCAN": {"with_no_vacancy": {"distance_from_the_site_Å": 0.1, "neighbours": {"Ru": {"count": 6, "shortest_Å": 2.61, "mean_Å": 2.67}, "Ta": {"count": 5, "shortest_Å": 2.45, "mean_Å": 2.75}}, "charge_e": -0.84, "volume_Å³": 15.8, "moment_μB": 0.0}, "at_the_start": {"neighbours": {"Ru": {"count": 5, "shortest_Å": 2.5, "mean_Å": 2.66}, "Ta": {"count": 5, "shortest_Å": 2.5, "mean_Å": 2.77}}, "charge_e": -0.85, "volume_Å³": 16.9, "moment_μB": 0.0, "atoms_near": "Ta -0.57 1.28 -2.07; Ru -1.65 -1.69 -0.84; Ru -1.04 1.68 1.69; Ru 2.50 -0.43 0.58; Ta 0.73 -0.10 2.54; Ru 0.61 -2.57 0.32; Ta 1.33 -1.58 -1.93; Ta 1.21 2.65 0.19; Ru 2.00 0.99 -1.90; Ta -2.79 0.91 -0.01; Ru -1.54 3.21 -0.51"}, "at_the_top": {"neighbours": {"Ru": {"count": 5, "shortest_Å": 2.43, "mean_Å": 2.72}, "Ta": {"count": 5, "shortest_Å": 2.51, "mean_Å": 2.86}}, "charge_e": -0.84, "volume_Å³": 17.8, "moment_μB": 0.0, "atoms_near": "Ru -1.13 -1.38 -1.65; Ta 1.40 0.59 2.00; Ru 1.21 -2.30 -0.38; Ru -0.37 2.38 1.07; Ta 0.05 1.49 -2.25; Ta -2.28 1.47 -0.52; Ru 2.91 0.08 -0.08; Ru 0.31 -2.15 2.06; Ta -2.06 0.20 2.21; Ta 1.90 -1.04 -2.50; Ta -3.29 -1.37 -0.37"}, "moving_most_across_the_top": "the guest", "at_the_end": {"neighbours": {"Ru": {"count": 6, "shortest_Å": 2.56, "mean_Å": 2.83}, "Ta": {"count": 5, "shortest_Å": 2.61, "mean_Å": 2.82}}, "charge_e": -0.86, "volume_Å³": 17.8, "moment_μB": 0.0}, "jump_Å": 2.52, "neighbours_left_behind": 5, "other_atoms_that_moved_over_1_Å": ["Ta 1.0"], "band": [[0.0, 0.0], [0.4, 0.15], [1.0, 0.27], [1.7, -0.02], [2.3, -0.67], [2.5, -0.85], [2.5, -0.95]], "moved_with_spin": false, "rise_in_the_cell's_pressure_from_start_to_top_GPa": -0.19, "estimated_change_at_a_relaxed_volume_eV": {"barrier": -0.01}}}], "run_times": ["r²SCAN relaxations and elastic bands in our DFT code, for a hop into a vacancy, 3 runs (99 atoms): 30 to 74 s each on one H200.", "searches for lower electronic states, and single points in r²SCAN, PBEsol and RPBE, in our DFT code, 10 runs (99 to 100 atoms): 44 to 164 s each on one H200.", "a search for paths on the learned potential PET-MAD-S 1.6, 4 runs (99 atoms): 567 to 770 s each on 4 vCPUs (AMD EPYC).", "r²SCAN relaxations and elastic bands in our DFT code, for a hop into a vacancy, 4 runs (99 atoms): 763 to 1,065 s each on 16 vCPUs (AMD EPYC).", "r²SCAN relaxations in our DFT code, of a guest on the host's site, 4 runs (100 atoms): 187 to 248 s each on 8 vCPUs (AMD EPYC).", "searches for lower electronic states, and single points in r²SCAN, PBEsol and RPBE, in our DFT code, 4 runs (100 atoms): 1,625 to 3,164 s each on 16 vCPUs (AMD EPYC, Intel Xeon).", "r²SCAN relaxations and elastic bands in our DFT code, for a hop into a vacancy (99 atoms): 37 s on one H100.", "r²SCAN relaxation of an element's crystal in our DFT code, 2 runs (1 to 2 atoms): 9 to 12 s each on 8 vCPUs (AMD EPYC).", "PBEsol relaxation of an element's crystal in our DFT code, 2 runs (1 to 2 atoms): 7 to 9 s each on 8 vCPUs (AMD EPYC).", "RPBE relaxation of an element's crystal in our DFT code, 2 runs (1 to 2 atoms): 8 to 9 s each on 8 vCPUs (AMD EPYC).", "searches for lower electronic states, and single points in r²SCAN, PBEsol and RPBE, in our DFT code (100 atoms): 60 s on one H100."]}